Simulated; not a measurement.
{"formula": "CsK3Tl2Br6", "space_group": "C2/m", "property": "Bader charges", "method": {"name": "r²SCAN+rVV10, with Bader's analysis of the density", "program": "our DFT code", "known_error": "In our tests on over 100 crystals, our DFT code's and VASP's mean charges of an element differed by 0.01 e in the median, and by about 0.3 e at most, in perchlorates, where our DFT code's match a calculation with all the electrons."}, "notes": ["Sites are numbered by element in the order of the structure's list, and are given only where an element's atoms differ by 0.05 e or more.", "A Bader charge is not an oxidation state: in a salt it's usually smaller, and in an alloy it also counts how the atoms share the space.", "Our own script averages the atoms' charges, and gives any maximum of the density on a bond between two like atoms of a non-metal or metalloid to those atoms.", "The values leave out spin–orbit coupling.", "The remaining notes are on the crystal's structure and ground state.", "Without spin–orbit coupling, the gap in r²SCAN+rVV10 of a halide of Tl or Pb is typically about 10% too narrow.", "With spin–orbit coupling a gap in r²SCAN+rVV10 is usually too narrow, so it needn't be nearer the real one than the gap without."], "values": {"mean_charges_e": {"Cs": 0.82, "K": 0.84, "Tl": 0.68, "Br": -0.78}, "charges_of_unlike_sites_e": {"Br1": -0.75, "Br2": -0.78, "Br3": -0.8}, "mean_basin_volumes_Å3": {"Cs": 38.4, "K": 22.1, "Tl": 34.5, "Br": 45.2}}, "structure": {"cell": {"a": 20.681, "b": 4.686, "c": 9.525, "beta": 104.53}, "sites": [["Cs", "2a", 0, 0, 0], ["K", "2c", 0, 0, 0.5], ["K", "4i", 0.3342, 0, 0.171], ["Tl", "4i", 0.3315, 0, 0.6655], ["Br", "4i", 0.1665, 0, 0.5836], ["Br", "4i", 0.1743, 0, 0.0819], ["Br", "4i", 0.4987, 0, 0.2712]], "relaxed_in": "r²SCAN+rVV10", "starting_structure": "a calculated one from the Alexandria database"}, "ground_state": {"method": "r²SCAN+rVV10", "program": "our DFT code", "energy_above_hull_meV_per_atom": 28, "magnetic_order": "none"}, "run_times": {"this_property": ["Our DFT code, r²SCAN+rVV10 single point with Bader charges (12 atoms, 96 k-points): 15 s on 16 vCPUs (Intel Xeon)."]}}